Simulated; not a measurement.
{"material": "amorphous Ga₀.₇Zr₀.₃O₁.₆₅ on GaN", "family": "amorphous insulators on GaN and silicon carbide", "design": {"channel": "GaN", "host": "Ga", "guest": "Zr", "share": 0.3, "nitrogen": 0}, "what": "one periodic stack of amorphous Ga₀.₇Zr₀.₃O₁.₆₅ and GaN(0001), with two interfaces", "formula": "Ga152Zr14H18N120O85", "method": "Quenched from the melt with the learned potential PET-MAD, and partly relaxed in r²SCAN with the channel's inner planes held. The barriers use this stack's line-up, HSE06 edges for the channel, and dielectric-dependent PBE0 edges for the vibrating glass. The channel is two mirrored halves, whose backs are capped with hydrogen and face each other across a gap.", "check_against_measurements": {"summary": "Barriers for holes were compared with 18 photoemission values from three groups, mostly of simple oxides on GaN. A change of insulator within one group's values was 0.63 eV off, against 1.03 eV for predicting no change, but among the metal oxides alone it was hardly better than predicting no change. Barriers for electrons failed the same check (1.6 eV off, no better than no change), and oxynitrides, the interface's own dipole and the other properties are unchecked.", "properties": {"barrier for holes": {"bar": "missed, with an error in a change of 0.63 eV, where 0.5 was allowed and predicting no change gives 1.03", "least_change_taken_as_resolved": "0.65 eV"}}, "failed": {"barrier for electrons": "an error in a change of 1.63 eV, against a bar of 0.50 and 1.60 for predicting no change"}}, "known_limit": "Against 12 measured cases on GaN and SiC, ten of this method's conduction edges were within about 0.8 eV, as often high as low. MgO's was about 3 eV too low, and that of an oxide of Al and Ti 1.5 eV too high. So a change in the barrier for electrons between insulators was no better than predicting none.", "caveats": ["By our own rule, a cell is partly crystallised if its cations' strongest Bragg peak is over half a perfect crystal's. Glassy ones have 0.15 to 0.4 of it, and some lie between.", "The hybrid's gaps of these glasses can miss those of real films by about 2 eV either way. Silica's is 9.9 eV against a measured 8.9 (Afanas'ev and Stesmans, 2000), and MgO's barriers on GaN are 2.3 eV for holes and 0.1 for electrons, against a measured 1.2 and 2.8 (Supardan and colleagues, 2019)."], "against_photoemission": "This very pair wasn't compared. In the check's Ga₂O₃ on GaN, the insulator's conduction edge over the channel's valence edge is 0.38 eV below one group's measured value, and the barrier for holes is within 0.1 eV of one group's measured value. This design may miss by another amount.", "quench_ps": 14.1, "partly_crystallised": false, "strongest_bragg_peak_of_the_cations": 0.274, "barriers_ev": {"electrons": 1.33, "holes": 0.816}, "r2scan_gap_at_one_k_point_ev": 2.282, "largest_force_left_ev_angstrom": 0.116, "structure_from_learned_potential": {"lattice_angstrom": [[9.567, 5.524, 0.0], [-9.567, 5.524, 0.0], [0.0, 0.0, 46.293]], "sites_fractional": [["Ga", 0.9961, 0.4955, 0.6038], ["Ga", 0.1642, 0.8304, 0.6057], ["Ga", 0.9994, 0.997, 0.6054], ["Ga", 0.1607, 0.33, 0.6055], ["Ga", 0.3318, 0.6691, 0.6037], ["Ga", 0.3312, 0.1691, 0.6051], ["Ga", 0.5013, 0.5009, 0.6074], ["Ga", 0.6648, 0.8348, 0.6058], ["Ga", 0.5018, 0.0039, 0.6069], ["Ga", 0.6644, 0.3355, 0.6066], ["Ga", 0.8317, 0.667, 0.6054], ["Ga", 0.8347, 0.1681, 0.6069], ["N", 0.1638, 0.6648, 0.5911], ["N", 0.3325, 0.9997, 0.5933], ["N", 0.1637, 0.1649, 0.5915], ["N", 0.3324, 0.4983, 0.5934], ["N", 0.5, 0.8375, 0.5917], ["N", 0.4985, 0.3356, 0.5919], ["N", 0.6654, 0.6684, 0.5924], ["N", 0.833, 0.9996, 0.5929], ["N", 0.6683, 0.1705, 0.5927], ["N", 0.8304, 0.5002, 0.5922], ["N", 0.9983, 0.8308, 0.5917], ["N", 0.9968, 0.3299, 0.5908], ["Ga", 0.1662, 0.6666, 0.5494], ["Ga", 0.3335, 0.9998, 0.5504], ["Ga", 0.1663, 0.1664, 0.5497], ["Ga", 0.3335, 0.4992, 0.5504], ["Ga", 0.5005, 0.8346, 0.5498], ["Ga", 0.5001, 0.3341, 0.55], ["Ga", 0.6663, 0.6669, 0.5501], ["Ga", 0.8334, 0.0002, 0.5503], ["Ga", 0.6673, 0.1675, 0.5504], ["Ga", 0.8325, 0.4998, 0.5499], ["Ga", 0.9998, 0.8329, 0.5498], ["Ga", 0.9994, 0.3323, 0.5494], ["N", 0.0, 0.5, 0.5362], ["N", 0.1667, 0.8333, 0.5362], ["N", 0.0, 0.0, 0.5362], ["N", 0.1667, 0.3333, 0.5362], ["N", 0.3333, 0.6667, 0.5362], ["N", 0.3333, 0.1667, 0.5362], ["N", 0.5, 0.5, 0.5362], ["N", 0.6667, 0.8333, 0.5362], ["N", 0.5, 0.0, 0.5362], ["N", 0.6667, 0.3333, 0.5362], ["N", 0.8333, 0.6667, 0.5362], ["N", 0.8333, 0.1667, 0.5362], ["Ga", 0.0, 0.5, 0.4939], ["Ga", 0.1667, 0.8333, 0.4939], ["Ga", 0.0, 0.0, 0.4939], ["Ga", 0.1667, 0.3333, 0.4939], ["Ga", 0.3333, 0.6667, 0.4939], ["Ga", 0.3333, 0.1667, 0.4939], ["Ga", 0.5, 0.5, 0.4939], ["Ga", 0.6667, 0.8333, 0.4939], ["Ga", 0.5, 0.0, 0.4939], ["Ga", 0.6667, 0.3333, 0.4939], ["Ga", 0.8333, 0.6667, 0.4939], ["Ga", 0.8333, 0.1667, 0.4939], ["N", 0.1667, 0.6667, 0.4801], ["N", 0.3333, 1.0, 0.4801], ["N", 0.1667, 0.1667, 0.4801], ["N", 0.3333, 0.5, 0.4801], ["N", 0.5, 0.8333, 0.4801], ["N", 0.5, 0.3333, 0.4801], ["N", 0.6667, 0.6667, 0.4801], ["N", 0.8333, 1.0, 0.4801], ["N", 0.6667, 0.1667, 0.4801], ["N", 0.8333, 0.5, 0.4801], ["N", 0.0, 0.8333, 0.4801], ["N", 1.0, 0.3333, 0.4801], ["Ga", 0.1667, 0.6667, 0.4378], ["Ga", 0.3333, 1.0, 0.4378], ["Ga", 0.1667, 0.1667, 0.4378], ["Ga", 0.3333, 0.5, 0.4378], ["Ga", 0.5, 0.8333, 0.4378], ["Ga", 0.5, 0.3333, 0.4378], ["Ga", 0.6667, 0.6667, 0.4378], ["Ga", 0.8333, 1.0, 0.4378], ["Ga", 0.6667, 0.1667, 0.4378], ["Ga", 0.8333, 0.5, 0.4378], ["Ga", 0.0, 0.8333, 0.4378], ["Ga", 1.0, 0.3333, 0.4378], ["N", 0.0, 0.5, 0.424], ["N", 0.1667, 0.8333, 0.424], ["N", 0.0, 0.0, 0.424], ["N", 0.1667, 0.3333, 0.424], ["N", 0.3333, 0.6667, 0.424], ["N", 0.3333, 0.1667, 0.424], ["N", 0.5, 0.5, 0.424], ["N", 0.6667, 0.8333, 0.424], ["N", 0.5, 0.0, 0.424], ["N", 0.6667, 0.3333, 0.424], ["N", 0.8333, 0.6667, 0.424], ["N", 0.8333, 0.1667, 0.424], ["Ga", 0.0, 0.5, 0.3817], ["Ga", 0.1667, 0.8333, 0.3817], ["Ga", 0.0, 0.0, 0.3817], ["Ga", 0.1667, 0.3333, 0.3817], ["Ga", 0.3333, 0.6667, 0.3817], ["Ga", 0.3333, 0.1667, 0.3817], ["Ga", 0.5, 0.5, 0.3817], ["Ga", 0.6667, 0.8333, 0.3817], ["Ga", 0.5, 0.0, 0.3817], ["Ga", 0.6667, 0.3333, 0.3817], ["Ga", 0.8333, 0.6667, 0.3817], ["Ga", 0.8333, 0.1667, 0.3817], ["N", 0.1667, 0.6667, 0.3678], ["N", 0.3333, 1.0, 0.3678], ["N", 0.1667, 0.1667, 0.3678], ["N", 0.3333, 0.5, 0.3678], ["N", 0.5, 0.8333, 0.3678], ["N", 0.5, 0.3333, 0.3678], ["N", 0.6667, 0.6667, 0.3678], ["N", 0.8333, 1.0, 0.3678], ["N", 0.6667, 0.1667, 0.3678], ["N", 0.8333, 0.5, 0.3678], ["N", 0.0, 0.8333, 0.3678], ["N", 1.0, 0.3333, 0.3678], ["H", 0.3333, 1.0, 0.3458], ["H", 0.1667, 0.1667, 0.3458], ["H", 0.3333, 0.5, 0.3458], ["H", 0.5, 0.8333, 0.3458], ["H", 0.6667, 0.6667, 0.3458], ["H", 0.6667, 0.1667, 0.3458], ["H", 0.8333, 0.5, 0.3458], ["H", 0.0, 0.8333, 0.3458], ["H", 1.0, 0.3333, 0.3458], ["Ga", 0.0078, 0.5003, 0.0021], ["Ga", 0.1692, 0.8356, 0.9993], ["Ga", 0.0006, 0.0012, 0.0001], ["Ga", 0.1743, 0.3378, 0.0023], ["Ga", 0.3419, 0.6689, 0.9985], ["Ga", 0.3359, 0.1675, 0.001], ["Ga", 0.5035, 0.5009, 0.9993], ["Ga", 0.6725, 0.8407, 0.0006], ["Ga", 0.4965, 0.9967, 0.9983], ["Ga", 0.6672, 0.3321, 0.0001], ["Ga", 0.838, 0.6629, 0.9994], ["Ga", 0.8412, 0.1726, 0.0018], ["N", 0.1744, 0.6709, 0.0128], ["N", 0.3348, 0.0001, 0.0142], ["N", 0.1681, 0.166, 0.0137], ["N", 0.3418, 0.5054, 0.0148], ["N", 0.5032, 0.8359, 0.0139], ["N", 0.5034, 0.3353, 0.0142], ["N", 0.6727, 0.6697, 0.0119], ["N", 0.8383, 0.004, 0.0151], ["N", 0.666, 0.1642, 0.0124], ["N", 0.8363, 0.4976, 0.014], ["N", 0.0003, 0.8326, 0.0134], ["N", 0.0072, 0.3366, 0.0161], ["Ga", 0.1687, 0.6679, 0.0556], ["Ga", 0.3338, 0.9997, 0.056], ["Ga", 0.1666, 0.1662, 0.0561], ["Ga", 0.335, 0.5016, 0.0563], ["Ga", 0.5, 0.8337, 0.0558], ["Ga", 0.5005, 0.3339, 0.0561], ["Ga", 0.6674, 0.667, 0.0553], ["Ga", 0.8341, 0.0004, 0.0565], ["Ga", 0.6658, 0.1657, 0.0555], ["Ga", 0.8335, 0.4997, 0.0562], ["Ga", 0.0001, 0.8332, 0.0557], ["Ga", 0.0009, 0.3337, 0.0572], ["N", 0.0, 0.5, 0.0699], ["N", 0.1667, 0.8333, 0.0699], ["N", 0.0, 0.0, 0.0699], ["N", 0.1667, 0.3333, 0.0699], ["N", 0.3333, 0.6667, 0.0699], ["N", 0.3333, 0.1667, 0.0699], ["N", 0.5, 0.5, 0.0699], ["N", 0.6667, 0.8333, 0.0699], ["N", 0.5, 0.0, 0.0699], ["N", 0.6667, 0.3333, 0.0699], ["N", 0.8333, 0.6667, 0.0699], ["N", 0.8333, 0.1667, 0.0699], ["Ga", 0.0, 0.5, 0.1122], ["Ga", 0.1667, 0.8333, 0.1122], ["Ga", 0.0, 0.0, 0.1122], ["Ga", 0.1667, 0.3333, 0.1122], ["Ga", 0.3333, 0.6667, 0.1122], ["Ga", 0.3333, 0.1667, 0.1122], ["Ga", 0.5, 0.5, 0.1122], ["Ga", 0.6667, 0.8333, 0.1122], ["Ga", 0.5, 0.0, 0.1122], ["Ga", 0.6667, 0.3333, 0.1122], ["Ga", 0.8333, 0.6667, 0.1122], ["Ga", 0.8333, 0.1667, 0.1122], ["N", 0.1667, 0.6667, 0.126], ["N", 0.3333, 1.0, 0.126], ["N", 0.1667, 0.1667, 0.126], ["N", 0.3333, 0.5, 0.126], ["N", 0.5, 0.8333, 0.126], ["N", 0.5, 0.3333, 0.126], ["N", 0.6667, 0.6667, 0.126], ["N", 0.8333, 1.0, 0.126], ["N", 0.6667, 0.1667, 0.126], ["N", 0.8333, 0.5, 0.126], ["N", 0.0, 0.8333, 0.126], ["N", 1.0, 0.3333, 0.126], ["Ga", 0.1667, 0.6667, 0.1683], ["Ga", 0.3333, 1.0, 0.1683], ["Ga", 0.1667, 0.1667, 0.1683], ["Ga", 0.3333, 0.5, 0.1683], ["Ga", 0.5, 0.8333, 0.1683], ["Ga", 0.5, 0.3333, 0.1683], ["Ga", 0.6667, 0.6667, 0.1683], ["Ga", 0.8333, 1.0, 0.1683], ["Ga", 0.6667, 0.1667, 0.1683], ["Ga", 0.8333, 0.5, 0.1683], ["Ga", 0.0, 0.8333, 0.1683], ["Ga", 1.0, 0.3333, 0.1683], ["N", 0.0, 0.5, 0.1821], ["N", 0.1667, 0.8333, 0.1821], ["N", 0.0, 0.0, 0.1821], ["N", 0.1667, 0.3333, 0.1821], ["N", 0.3333, 0.6667, 0.1821], ["N", 0.3333, 0.1667, 0.1821], ["N", 0.5, 0.5, 0.1821], ["N", 0.6667, 0.8333, 0.1821], ["N", 0.5, 0.0, 0.1821], ["N", 0.6667, 0.3333, 0.1821], ["N", 0.8333, 0.6667, 0.1821], ["N", 0.8333, 0.1667, 0.1821], ["Ga", 0.0, 0.5, 0.2244], ["Ga", 0.1667, 0.8333, 0.2244], ["Ga", 0.0, 0.0, 0.2244], ["Ga", 0.1667, 0.3333, 0.2244], ["Ga", 0.3333, 0.6667, 0.2244], ["Ga", 0.3333, 0.1667, 0.2244], ["Ga", 0.5, 0.5, 0.2244], ["Ga", 0.6667, 0.8333, 0.2244], ["Ga", 0.5, 0.0, 0.2244], ["Ga", 0.6667, 0.3333, 0.2244], ["Ga", 0.8333, 0.6667, 0.2244], ["Ga", 0.8333, 0.1667, 0.2244], ["N", 0.1667, 0.6667, 0.2382], ["N", 0.3333, 1.0, 0.2382], ["N", 0.1667, 0.1667, 0.2382], ["N", 0.3333, 0.5, 0.2382], ["N", 0.5, 0.8333, 0.2382], ["N", 0.5, 0.3333, 0.2382], ["N", 0.6667, 0.6667, 0.2382], ["N", 0.8333, 1.0, 0.2382], ["N", 0.6667, 0.1667, 0.2382], ["N", 0.8333, 0.5, 0.2382], ["N", 0.0, 0.8333, 0.2382], ["N", 1.0, 0.3333, 0.2382], ["H", 0.3333, 1.0, 0.2603], ["H", 0.1667, 0.1667, 0.2603], ["H", 0.3333, 0.5, 0.2603], ["H", 0.5, 0.8333, 0.2603], ["H", 0.6667, 0.6667, 0.2603], ["H", 0.6667, 0.1667, 0.2603], ["H", 0.8333, 0.5, 0.2603], ["H", 0.0, 0.8333, 0.2603], ["H", 1.0, 0.3333, 0.2603], ["O", 0.9601, 0.7183, 0.8961], ["O", 0.2384, 0.9249, 0.7502], ["O", 0.3468, 0.3463, 0.9144], ["O", 0.4667, 0.67, 0.6992], ["O", 0.0333, 0.0038, 0.7617], ["O", 0.533, 0.0422, 0.6467], ["Ga", 0.7701, 0.3414, 0.7884], ["O", 0.755, 0.7866, 0.7229], ["O", 0.9, 0.0593, 0.8097], ["O", 0.6861, 0.895, 0.9624], ["Ga", 0.9218, 0.9401, 0.7281], ["O", 0.0135, 0.2715, 0.8619], ["O", 0.6152, 0.2178, 0.7042], ["O", 0.5322, 0.5418, 0.6478], ["O", 0.3855, 0.6775, 0.9592], ["O", 0.0052, 0.4844, 0.9621], ["O", 0.3344, 0.6847, 0.6436], ["Zr", 0.3349, 0.662, 0.8777], ["O", 0.4525, 0.9626, 0.9582], ["Ga", 0.2185, 0.0563, 0.7701], ["O", 0.7743, 0.0589, 0.8574], ["O", 0.4465, 0.8801, 0.8956], ["O", 0.0222, 0.9796, 0.6451], ["O", 0.8952, 0.3128, 0.6994], ["Ga", 0.8476, 0.4723, 0.9454], ["O", 0.2645, 0.2723, 0.8104], ["O", 0.5729, 0.4511, 0.7551], ["Ga", 0.968, 0.0916, 0.8461], ["O", 0.3136, 0.7707, 0.72], ["Ga", 0.7615, 0.775, 0.8326], ["O", 0.8594, 0.0705, 0.7405], ["Ga", 0.2676, 0.5805, 0.717], ["O", 0.5482, 0.0574, 0.7505], ["O", 0.463, 0.2508, 0.8556], ["Ga", 0.7047, 0.039, 0.8193], ["Zr", 0.4499, 0.7195, 0.8004], ["O", 0.7661, 0.5102, 0.7005], ["O", 0.9186, 0.8991, 0.853], ["O", 0.1569, 0.9642, 0.9116], ["O", 0.8974, 0.417, 0.9108], ["Ga", 0.6503, 0.5342, 0.7887], ["O", 0.5311, 0.0247, 0.8319], ["Zr", 0.5296, 0.8585, 0.9338], ["O", 0.8278, 0.6704, 0.6464], ["O", 0.7169, 0.0404, 0.9163], ["O", 0.3068, 0.2284, 0.7528], ["Ga", 0.9294, 0.4869, 0.7127], ["O", 0.8866, 0.1996, 0.9634], ["Ga", 0.3105, 0.8918, 0.8225], ["Ga", 0.1575, 0.1516, 0.661], ["Ga", 0.6802, 0.5136, 0.666], ["O", 0.1728, 0.5003, 0.6832], ["O", 0.1347, 0.7897, 0.645], ["Ga", 0.9654, 0.1261, 0.7742], ["O", 0.3694, 0.7476, 0.8386], ["O", 0.1595, 0.8592, 0.9601], ["Zr", 0.0912, 0.8924, 0.87], ["O", 0.4506, 0.1345, 0.9131], ["Ga", 0.3544, 0.5075, 0.94], ["O", 0.4974, 0.6673, 0.9096], ["Ga", 0.0871, 0.4758, 0.7743], ["Ga", 0.9885, 0.8094, 0.6639], ["Ga", 0.0036, 0.3321, 0.6673], ["Ga", 0.3088, 0.3041, 0.7163], ["Zr", 0.3222, 0.3978, 0.7778], ["O", 0.0898, 0.3101, 0.7729], ["O", 0.9969, 0.2044, 0.9157], ["Ga", 0.3025, 0.1675, 0.8341], ["O", 0.4945, 0.4827, 0.9595], ["Zr", 0.4962, 0.3222, 0.9326], ["O", 0.6381, 0.3502, 0.6458], ["Ga", 0.0472, 0.3561, 0.9429], ["Zr", 0.1872, 0.854, 0.7109], ["Zr", 0.6543, 0.4169, 0.8591], ["Zr", 0.4955, 0.067, 0.8735], ["Ga", 0.6258, 0.3798, 0.7251], ["O", 0.31, 0.4554, 0.734], ["O", 0.3152, 0.0108, 0.6882], ["O", 0.6671, 0.6251, 0.8586], ["O", 0.6729, 0.3493, 0.9594], ["Zr", 0.196, 0.322, 0.8857], ["O", 0.201, 0.4771, 0.914], ["O", 0.8003, 0.8129, 0.9168], ["O", 0.1186, 0.284, 0.6442], ["O", 0.3556, 0.1678, 0.9617], ["Zr", 0.9765, 0.8274, 0.9347], ["O", 0.3147, 0.4821, 0.8624], ["Ga", 0.1512, 0.6319, 0.6609], ["O", 0.6876, 0.2536, 0.8742], ["O", 0.0176, 0.8846, 0.7011], ["Zr", 0.4815, 0.1739, 0.6724], ["O", 0.5149, 0.7919, 0.7575], ["O", 0.0992, 0.7843, 0.8317], ["O", 0.6393, 0.8419, 0.646], ["O", 0.5033, 0.5607, 0.7986], ["O", 0.8706, 0.5168, 0.8522], ["O", 0.4732, 0.34, 0.6975], ["O", 0.972, 0.9834, 0.9597], ["O", 0.0468, 0.6591, 0.6913], ["Zr", 0.8379, 0.2037, 0.8884], ["O", 0.9538, 0.4955, 0.7955], ["Ga", 0.9468, 0.6282, 0.819], ["O", 0.7767, 0.3637, 0.7473], ["Ga", 0.484, 0.6746, 0.661], ["O", 0.1975, 0.3719, 0.9636], ["O", 0.1607, 0.6604, 0.8798], ["O", 0.2817, 0.0392, 0.8059], ["O", 0.6516, 0.8411, 0.8172], ["O", 0.1471, 0.1863, 0.6981], ["Ga", 0.4011, 0.8843, 0.753], ["Ga", 0.6744, 0.0129, 0.663], ["Ga", 0.6605, 0.658, 0.8988], ["O", 0.2967, 0.9752, 0.8587], ["O", 0.7652, 0.176, 0.7894], ["O", 0.8358, 0.1604, 0.6472], ["O", 0.2666, 0.5495, 0.788], ["O", 0.8153, 0.6811, 0.8049], ["O", 0.6432, 0.4746, 0.9032], ["O", 0.337, 0.8192, 0.7892], ["Ga", 0.8516, 0.0404, 0.9425], ["O", 0.6556, 0.9806, 0.7016], ["O", 0.085, 0.5396, 0.7382], ["Zr", 0.7261, 0.1524, 0.7317], ["O", 0.8674, 0.6435, 0.9588], ["Ga", 0.6038, 0.8054, 0.7227], ["O", 0.3262, 0.1856, 0.6447], ["Ga", 0.3118, 0.0063, 0.9398], ["Ga", 0.9784, 0.5663, 0.8854], ["O", 0.1508, 0.1218, 0.8611], ["O", 0.0032, 0.4754, 0.6428], ["O", 0.6679, 0.3987, 0.8109]]}, "structure_after_r2scan": {"lattice_angstrom": [[9.567, 5.524, 0.0], [-9.567, 5.524, 0.0], [0.0, 0.0, 46.293]], "sites_fractional": [["Ga", 0.994, 0.4939, 0.604], ["Ga", 0.1617, 0.8285, 0.6063], ["Ga", 0.9971, 0.9955, 0.6053], ["Ga", 0.1586, 0.3285, 0.6058], ["Ga", 0.3294, 0.668, 0.6043], ["Ga", 0.329, 0.1681, 0.6053], ["Ga", 0.4989, 0.4997, 0.6076], ["Ga", 0.6624, 0.8331, 0.6062], ["Ga", 0.4995, 0.0026, 0.607], ["Ga", 0.6621, 0.3338, 0.6069], ["Ga", 0.8294, 0.6654, 0.6056], ["Ga", 0.8324, 0.1663, 0.6071], ["N", 0.1618, 0.6637, 0.5913], ["N", 0.33, 0.9984, 0.5935], ["N", 0.1617, 0.1638, 0.5915], ["N", 0.3302, 0.4974, 0.5936], ["N", 0.4977, 0.8361, 0.5919], ["N", 0.4965, 0.3346, 0.5921], ["N", 0.6634, 0.6671, 0.5925], ["N", 0.8306, 0.998, 0.593], ["N", 0.6663, 0.1692, 0.5928], ["N", 0.8284, 0.4987, 0.5923], ["N", 0.9964, 0.8293, 0.5917], ["N", 0.9949, 0.3285, 0.5909], ["Ga", 0.1661, 0.6666, 0.5496], ["Ga", 0.3332, 0.9997, 0.5506], ["Ga", 0.1661, 0.1664, 0.5498], ["Ga", 0.3333, 0.4991, 0.5506], ["Ga", 0.5002, 0.8345, 0.5499], ["Ga", 0.4999, 0.334, 0.5502], ["Ga", 0.6662, 0.6668, 0.5502], ["Ga", 0.8331, 0.0, 0.5504], ["Ga", 0.6671, 0.1674, 0.5506], ["Ga", 0.8323, 0.4997, 0.5501], ["Ga", 0.9996, 0.8327, 0.5499], ["Ga", 0.9992, 0.3321, 0.5495], ["N", 0.0, 0.5, 0.5362], ["N", 0.1667, 0.8333, 0.5362], ["N", 0.0, 0.0, 0.5362], ["N", 0.1667, 0.3333, 0.5362], ["N", 0.3333, 0.6667, 0.5362], ["N", 0.3333, 0.1667, 0.5362], ["N", 0.5, 0.5, 0.5362], ["N", 0.6667, 0.8333, 0.5362], ["N", 0.5, 0.0, 0.5362], ["N", 0.6667, 0.3333, 0.5362], ["N", 0.8333, 0.6667, 0.5362], ["N", 0.8333, 0.1667, 0.5362], ["Ga", 0.0, 0.5, 0.4939], ["Ga", 0.1667, 0.8333, 0.4939], ["Ga", 0.0, 0.0, 0.4939], ["Ga", 0.1667, 0.3333, 0.4939], ["Ga", 0.3333, 0.6667, 0.4939], ["Ga", 0.3333, 0.1667, 0.4939], ["Ga", 0.5, 0.5, 0.4939], ["Ga", 0.6667, 0.8333, 0.4939], ["Ga", 0.5, 0.0, 0.4939], ["Ga", 0.6667, 0.3333, 0.4939], ["Ga", 0.8333, 0.6667, 0.4939], ["Ga", 0.8333, 0.1667, 0.4939], ["N", 0.1667, 0.6667, 0.4801], ["N", 0.3333, 1.0, 0.4801], ["N", 0.1667, 0.1667, 0.4801], ["N", 0.3333, 0.5, 0.4801], ["N", 0.5, 0.8333, 0.4801], ["N", 0.5, 0.3333, 0.4801], ["N", 0.6667, 0.6667, 0.4801], ["N", 0.8333, 1.0, 0.4801], ["N", 0.6667, 0.1667, 0.4801], ["N", 0.8333, 0.5, 0.4801], ["N", 0.0, 0.8333, 0.4801], ["N", 1.0, 0.3333, 0.4801], ["Ga", 0.1667, 0.6667, 0.4378], ["Ga", 0.3333, 1.0, 0.4378], ["Ga", 0.1667, 0.1667, 0.4378], ["Ga", 0.3333, 0.5, 0.4378], ["Ga", 0.5, 0.8333, 0.4378], ["Ga", 0.5, 0.3333, 0.4378], ["Ga", 0.6667, 0.6667, 0.4378], ["Ga", 0.8333, 1.0, 0.4378], ["Ga", 0.6667, 0.1667, 0.4378], ["Ga", 0.8333, 0.5, 0.4378], ["Ga", 0.0, 0.8333, 0.4378], ["Ga", 1.0, 0.3333, 0.4378], ["N", 0.0, 0.5, 0.424], ["N", 0.1667, 0.8333, 0.424], ["N", 0.0, 0.0, 0.424], ["N", 0.1667, 0.3333, 0.424], ["N", 0.3333, 0.6667, 0.424], ["N", 0.3333, 0.1667, 0.424], ["N", 0.5, 0.5, 0.424], ["N", 0.6667, 0.8333, 0.424], ["N", 0.5, 0.0, 0.424], ["N", 0.6667, 0.3333, 0.424], ["N", 0.8333, 0.6667, 0.424], ["N", 0.8333, 0.1667, 0.424], ["Ga", 0.0, 0.5, 0.3817], ["Ga", 0.1667, 0.8333, 0.3817], ["Ga", 0.0, 0.0, 0.3817], ["Ga", 0.1667, 0.3333, 0.3817], ["Ga", 0.3333, 0.6667, 0.3817], ["Ga", 0.3333, 0.1667, 0.3817], ["Ga", 0.5, 0.5, 0.3817], ["Ga", 0.6667, 0.8333, 0.3817], ["Ga", 0.5, 0.0, 0.3817], ["Ga", 0.6667, 0.3333, 0.3817], ["Ga", 0.8333, 0.6667, 0.3817], ["Ga", 0.8333, 0.1667, 0.3817], ["N", 0.1667, 0.6667, 0.3678], ["N", 0.3333, 1.0, 0.3678], ["N", 0.1667, 0.1667, 0.3678], ["N", 0.3333, 0.5, 0.3678], ["N", 0.5, 0.8333, 0.3678], ["N", 0.5, 0.3333, 0.3678], ["N", 0.6667, 0.6667, 0.3678], ["N", 0.8333, 1.0, 0.3678], ["N", 0.6667, 0.1667, 0.3678], ["N", 0.8333, 0.5, 0.3678], ["N", 0.0, 0.8333, 0.3678], ["N", 1.0, 0.3333, 0.3678], ["H", 0.3333, 1.0, 0.3458], ["H", 0.1667, 0.1667, 0.3458], ["H", 0.3333, 0.5, 0.3458], ["H", 0.5, 0.8333, 0.3458], ["H", 0.6667, 0.6667, 0.3458], ["H", 0.6667, 0.1667, 0.3458], ["H", 0.8333, 0.5, 0.3458], ["H", 0.0, 0.8333, 0.3458], ["H", 1.0, 0.3333, 0.3458], ["Ga", 0.0072, 0.5003, 0.0019], ["Ga", 0.1687, 0.8354, 0.9994], ["Ga", 0.0001, 0.0011, 0.9999], ["Ga", 0.1735, 0.3381, 0.0018], ["Ga", 0.3419, 0.6685, 0.9985], ["Ga", 0.3357, 0.1672, 0.0009], ["Ga", 0.5026, 0.5, 0.9991], ["Ga", 0.6722, 0.8411, 0.0007], ["Ga", 0.4958, 0.9959, 0.9983], ["Ga", 0.6667, 0.332, 0.0], ["Ga", 0.8375, 0.6627, 0.9995], ["Ga", 0.8409, 0.1727, 0.0016], ["N", 0.1743, 0.6707, 0.0127], ["N", 0.3345, 0.9999, 0.0142], ["N", 0.1681, 0.1665, 0.0135], ["N", 0.3414, 0.5048, 0.0147], ["N", 0.5028, 0.8357, 0.014], ["N", 0.5032, 0.3349, 0.0141], ["N", 0.6719, 0.6694, 0.0118], ["N", 0.8384, 0.0045, 0.0151], ["N", 0.6656, 0.164, 0.0123], ["N", 0.8359, 0.4975, 0.014], ["N", 0.9999, 0.8328, 0.0134], ["N", 0.0069, 0.3369, 0.016], ["Ga", 0.1688, 0.6679, 0.0555], ["Ga", 0.3338, 0.9998, 0.0559], ["Ga", 0.1665, 0.1664, 0.0559], ["Ga", 0.3349, 0.5014, 0.0562], ["Ga", 0.4999, 0.8337, 0.0557], ["Ga", 0.5004, 0.3339, 0.056], ["Ga", 0.6673, 0.667, 0.0552], ["Ga", 0.8342, 0.0006, 0.0565], ["Ga", 0.6657, 0.1656, 0.0554], ["Ga", 0.8334, 0.4996, 0.0561], ["Ga", 1.0, 0.8333, 0.0557], ["Ga", 0.001, 0.3337, 0.0571], ["N", 0.0, 0.5, 0.0699], ["N", 0.1667, 0.8333, 0.0699], ["N", 0.0, 0.0, 0.0699], ["N", 0.1667, 0.3333, 0.0699], ["N", 0.3333, 0.6667, 0.0699], ["N", 0.3333, 0.1667, 0.0699], ["N", 0.5, 0.5, 0.0699], ["N", 0.6667, 0.8333, 0.0699], ["N", 0.5, 0.0, 0.0699], ["N", 0.6667, 0.3333, 0.0699], ["N", 0.8333, 0.6667, 0.0699], ["N", 0.8333, 0.1667, 0.0699], ["Ga", 0.0, 0.5, 0.1122], ["Ga", 0.1667, 0.8333, 0.1122], ["Ga", 0.0, 0.0, 0.1122], ["Ga", 0.1667, 0.3333, 0.1122], ["Ga", 0.3333, 0.6667, 0.1122], ["Ga", 0.3333, 0.1667, 0.1122], ["Ga", 0.5, 0.5, 0.1122], ["Ga", 0.6667, 0.8333, 0.1122], ["Ga", 0.5, 0.0, 0.1122], ["Ga", 0.6667, 0.3333, 0.1122], ["Ga", 0.8333, 0.6667, 0.1122], ["Ga", 0.8333, 0.1667, 0.1122], ["N", 0.1667, 0.6667, 0.126], ["N", 0.3333, 1.0, 0.126], ["N", 0.1667, 0.1667, 0.126], ["N", 0.3333, 0.5, 0.126], ["N", 0.5, 0.8333, 0.126], ["N", 0.5, 0.3333, 0.126], ["N", 0.6667, 0.6667, 0.126], ["N", 0.8333, 1.0, 0.126], ["N", 0.6667, 0.1667, 0.126], ["N", 0.8333, 0.5, 0.126], ["N", 0.0, 0.8333, 0.126], ["N", 1.0, 0.3333, 0.126], ["Ga", 0.1667, 0.6667, 0.1683], ["Ga", 0.3333, 1.0, 0.1683], ["Ga", 0.1667, 0.1667, 0.1683], ["Ga", 0.3333, 0.5, 0.1683], ["Ga", 0.5, 0.8333, 0.1683], ["Ga", 0.5, 0.3333, 0.1683], ["Ga", 0.6667, 0.6667, 0.1683], ["Ga", 0.8333, 1.0, 0.1683], ["Ga", 0.6667, 0.1667, 0.1683], ["Ga", 0.8333, 0.5, 0.1683], ["Ga", 0.0, 0.8333, 0.1683], ["Ga", 1.0, 0.3333, 0.1683], ["N", 0.0, 0.5, 0.1821], ["N", 0.1667, 0.8333, 0.1821], ["N", 0.0, 0.0, 0.1821], ["N", 0.1667, 0.3333, 0.1821], ["N", 0.3333, 0.6667, 0.1821], ["N", 0.3333, 0.1667, 0.1821], ["N", 0.5, 0.5, 0.1821], ["N", 0.6667, 0.8333, 0.1821], ["N", 0.5, 0.0, 0.1821], ["N", 0.6667, 0.3333, 0.1821], ["N", 0.8333, 0.6667, 0.1821], ["N", 0.8333, 0.1667, 0.1821], ["Ga", 0.0, 0.5, 0.2244], ["Ga", 0.1667, 0.8333, 0.2244], ["Ga", 0.0, 0.0, 0.2244], ["Ga", 0.1667, 0.3333, 0.2244], ["Ga", 0.3333, 0.6667, 0.2244], ["Ga", 0.3333, 0.1667, 0.2244], ["Ga", 0.5, 0.5, 0.2244], ["Ga", 0.6667, 0.8333, 0.2244], ["Ga", 0.5, 0.0, 0.2244], ["Ga", 0.6667, 0.3333, 0.2244], ["Ga", 0.8333, 0.6667, 0.2244], ["Ga", 0.8333, 0.1667, 0.2244], ["N", 0.1667, 0.6667, 0.2382], ["N", 0.3333, 1.0, 0.2382], ["N", 0.1667, 0.1667, 0.2382], ["N", 0.3333, 0.5, 0.2382], ["N", 0.5, 0.8333, 0.2382], ["N", 0.5, 0.3333, 0.2382], ["N", 0.6667, 0.6667, 0.2382], ["N", 0.8333, 1.0, 0.2382], ["N", 0.6667, 0.1667, 0.2382], ["N", 0.8333, 0.5, 0.2382], ["N", 0.0, 0.8333, 0.2382], ["N", 1.0, 0.3333, 0.2382], ["H", 0.3333, 1.0, 0.2603], ["H", 0.1667, 0.1667, 0.2603], ["H", 0.3333, 0.5, 0.2603], ["H", 0.5, 0.8333, 0.2603], ["H", 0.6667, 0.6667, 0.2603], ["H", 0.6667, 0.1667, 0.2603], ["H", 0.8333, 0.5, 0.2603], ["H", 0.0, 0.8333, 0.2603], ["H", 1.0, 0.3333, 0.2603], ["O", 0.9517, 0.7138, 0.8963], ["O", 0.2317, 0.9198, 0.7498], ["O", 0.3452, 0.3445, 0.9139], ["O", 0.4616, 0.6658, 0.6996], ["O", 0.0245, 0.9972, 0.7617], ["O", 0.5278, 0.0389, 0.6469], ["Ga", 0.7672, 0.3363, 0.7882], ["O", 0.7503, 0.7851, 0.7234], ["O", 0.8972, 0.0535, 0.8101], ["O", 0.6856, 0.8968, 0.9627], ["Ga", 0.9173, 0.9392, 0.7277], ["O", 0.0129, 0.2696, 0.8616], ["O", 0.605, 0.2123, 0.7046], ["O", 0.5273, 0.5389, 0.6479], ["O", 0.3867, 0.6765, 0.9593], ["O", 0.0017, 0.4837, 0.9621], ["O", 0.3286, 0.6807, 0.6441], ["Zr", 0.3293, 0.6608, 0.8784], ["O", 0.4514, 0.9599, 0.9582], ["Ga", 0.2091, 0.0486, 0.7701], ["O", 0.7757, 0.0542, 0.8581], ["O", 0.4473, 0.8769, 0.8955], ["O", 0.0173, 0.9767, 0.645], ["O", 0.887, 0.308, 0.6992], ["Ga", 0.8445, 0.4719, 0.9452], ["O", 0.2762, 0.2749, 0.8108], ["O", 0.5606, 0.4402, 0.756], ["Ga", 0.9672, 0.0872, 0.8464], ["O", 0.3058, 0.7635, 0.7204], ["Ga", 0.7589, 0.7705, 0.8327], ["O", 0.8556, 0.0703, 0.7402], ["Ga", 0.2589, 0.5731, 0.7174], ["O", 0.5428, 0.0536, 0.7508], ["O", 0.4624, 0.2449, 0.8556], ["Ga", 0.7054, 0.0358, 0.8198], ["Zr", 0.4464, 0.7175, 0.8009], ["O", 0.7553, 0.5046, 0.7009], ["O", 0.9173, 0.8937, 0.8531], ["O", 0.1524, 0.9599, 0.9114], ["O", 0.8971, 0.4152, 0.911], ["Ga", 0.6454, 0.5292, 0.7889], ["O", 0.5369, 0.0238, 0.8326], ["Zr", 0.53, 0.8571, 0.9338], ["O", 0.8231, 0.6668, 0.6465], ["O", 0.7166, 0.0401, 0.9162], ["O", 0.2971, 0.2201, 0.7527], ["Ga", 0.9209, 0.48, 0.7139], ["O", 0.8869, 0.1996, 0.9633], ["Ga", 0.2909, 0.8755, 0.8226], ["Ga", 0.1515, 0.1482, 0.6611], ["Ga", 0.6752, 0.5103, 0.666], ["O", 0.1672, 0.494, 0.6833], ["O", 0.1275, 0.7842, 0.6454], ["Ga", 0.9584, 0.1214, 0.7744], ["O", 0.3573, 0.7432, 0.8388], ["O", 0.1573, 0.8575, 0.9602], ["Zr", 0.0876, 0.8861, 0.8702], ["O", 0.4463, 0.1293, 0.9129], ["Ga", 0.3537, 0.5066, 0.9395], ["O", 0.4959, 0.6639, 0.9098], ["Ga", 0.0856, 0.4689, 0.7751], ["Ga", 0.9831, 0.8074, 0.6637], ["Ga", 0.9979, 0.3281, 0.6675], ["Ga", 0.2959, 0.2944, 0.7165], ["Zr", 0.3232, 0.3946, 0.7778], ["O", 0.0883, 0.3037, 0.7746], ["O", 0.9975, 0.2054, 0.9155], ["Ga", 0.3008, 0.1598, 0.8341], ["O", 0.4906, 0.4774, 0.9594], ["Zr", 0.4932, 0.3183, 0.9323], ["O", 0.6329, 0.3471, 0.6459], ["Ga", 0.0456, 0.3583, 0.9421], ["Zr", 0.1806, 0.8477, 0.7107], ["Zr", 0.6522, 0.4116, 0.8593], ["Zr", 0.4937, 0.062, 0.8727], ["Ga", 0.6141, 0.3736, 0.7252], ["O", 0.3022, 0.4482, 0.7339], ["O", 0.308, 0.005, 0.6877], ["O", 0.6662, 0.6208, 0.859], ["O", 0.6706, 0.3482, 0.9593], ["Zr", 0.1953, 0.3206, 0.8849], ["O", 0.2002, 0.4786, 0.9133], ["O", 0.7969, 0.812, 0.9172], ["O", 0.1139, 0.2808, 0.6443], ["O", 0.3543, 0.1651, 0.9617], ["Zr", 0.9733, 0.8258, 0.9348], ["O", 0.3114, 0.4833, 0.8622], ["Ga", 0.1443, 0.6265, 0.6617], ["O", 0.6849, 0.2497, 0.8749], ["O", 0.0105, 0.878, 0.701], ["Zr", 0.4741, 0.1697, 0.6725], ["O", 0.5108, 0.7892, 0.758], ["O", 0.0905, 0.7732, 0.8323], ["O", 0.6341, 0.8386, 0.6462], ["O", 0.502, 0.5603, 0.7988], ["O", 0.8686, 0.51, 0.8526], ["O", 0.4607, 0.3314, 0.6979], ["O", 0.9702, 0.9823, 0.9597], ["O", 0.039, 0.6507, 0.6922], ["Zr", 0.8376, 0.2023, 0.8882], ["O", 0.9506, 0.4895, 0.7955], ["Ga", 0.938, 0.6187, 0.819], ["O", 0.771, 0.3606, 0.7471], ["Ga", 0.4786, 0.6712, 0.6614], ["O", 0.1953, 0.3744, 0.9632], ["O", 0.16, 0.6713, 0.8821], ["O", 0.2694, 0.0281, 0.8058], ["O", 0.6469, 0.8358, 0.8182], ["O", 0.1338, 0.1762, 0.6983], ["Ga", 0.3955, 0.8804, 0.7532], ["Ga", 0.6688, 0.0095, 0.6632], ["Ga", 0.6599, 0.6555, 0.8989], ["O", 0.2934, 0.9715, 0.8581], ["O", 0.7653, 0.1721, 0.7893], ["O", 0.8307, 0.1565, 0.6474], ["O", 0.2662, 0.546, 0.7879], ["O", 0.8113, 0.676, 0.8051], ["O", 0.6433, 0.472, 0.9036], ["O", 0.332, 0.8154, 0.7894], ["Ga", 0.8514, 0.0409, 0.9423], ["O", 0.6484, 0.9764, 0.7017], ["O", 0.0781, 0.5279, 0.7387], ["Zr", 0.7196, 0.1482, 0.7316], ["O", 0.8652, 0.6428, 0.9591], ["Ga", 0.5977, 0.8013, 0.723], ["O", 0.3207, 0.1834, 0.6448], ["Ga", 0.3098, 0.0029, 0.9398], ["Ga", 0.9767, 0.5656, 0.8857], ["O", 0.1499, 0.119, 0.8612], ["O", 0.9984, 0.4717, 0.643], ["O", 0.668, 0.396, 0.8111]]}, "definitions": "The barrier for holes is the channel's valence edge less the insulator's, and that for electrons is the insulator's conduction edge less the channel's. By our own rule, the glass's valence edge passes over one filled level for every 20 anions, which in oxides usually puts it 0.2 to 0.7 eV under the highest, and with nitrogen can put it further. Its conduction edge passes over up to as many empty levels that are spread over fewer than ten atoms.", "run_times": ["r²SCAN and HSE06 on the channel's crystal (4 atoms): 11 s on 16 vCPUs (Intel Xeon).", "melt, quench and vibrations of the glass with PET-MAD, 6 runs (114 atoms): 2,698 to 2,878 s each on 4 vCPUs (AMD EPYC).", "r²SCAN relaxation of the glass in the DFT code, 6 runs (114 atoms): 90 to 799 s each on 16 vCPUs (AMD EPYC, Intel Xeon).", "levels of the glass in the DFT code, once with HSE06 and twice with dielectric-dependent PBE0, 6 runs (114 atoms): 331 to 737 s each on 16 vCPUs (AMD EPYC, Intel Xeon).", "melt and quench of the insulator on the channel with PET-MAD, 10 runs (299 atoms): 1,353 to 1,959 s each on 16 vCPUs (AMD EPYC).", "r²SCAN relaxation of the stack in the DFT code, 10 runs (389 atoms): 362 to 1,018 s each on 16 vCPUs (Intel Xeon)."]}